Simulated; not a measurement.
{"formula": "La3Cu2Ag", "space_group": "P-3m1", "property": "optical response and colour of a metal", "method": {"name": "r²SCAN", "program": "dft", "known_error": "In our tests on 21 metals, its reflectance near 633 nm missed the measured one by 4 percentage points in the median, but by 19 to 28 in copper, TiN and AuAl₂, and in an earlier test by 38 in VN."}, "notes": ["The spectrum is that of independent particles, without local fields or spin–orbit coupling. The free electrons' damping isn't calculated, but taken as 0.1 eV. The transitions between bands are smeared by 0.1 eV, and their lifetimes, which would smooth peaks and dips, are left out.", "A reflectance is a flat surface's at normal incidence, and the colour is that of its mirror reflection in daylight. They and ε are means over polarisations. The film is free-standing and has that mean ε, and the sunlight is AM1.5G. The sphere is far smaller than the wavelength, and a value for a range is a mean over photon energy. The dip is the lowest clear local minimum from 390 to 750 nm, and its place is only rough.", "r²SCAN puts the filled d bands of Cu too high, so any transitions from them begin too low, in a true metal by some tenths of an eV. r²SCAN misplaces the f levels of La, so the transitions from or to them are unreliable.", "The lowest plasmon is taken as the first energy at which ε₁ rises through zero with an ε₂ under 2, or under 5 if that zero is sharp. The strongest peak of energy loss can lie far higher. Over 8 eV ε₁ often grazes zero, so the plasmon can be many eV wide, and another zero could have counted. Its energy hasn't been tested against measurement."], "values": {"unscreened_plasma_energy_of_free_electrons_eV": 4.7, "least_unscreened_plasma_energy_over_polarisations_eV": 4.48, "polarisation_of_plasmon_and_onset": "none, as they are those of the mean ε", "lowest_plasmon_eV": 10.86, "interband_onset_eV": null, "reflectance_percent": {"450 nm": 46, "550 nm": 50, "633 nm": 51, "650 nm": 52}, "permittivity_at_633_nm": {"ε1": -2.4, "ε2": 14}, "dip_in_reflectance": {"wavelength_nm": 570, "reflectance_percent": 49}, "interband_ε2": {"0.5 eV": 34, "0.75 eV": 27, "1 eV": 21, "1.25 eV": 18, "1.5 eV": 15, "2 eV": 14, "3 eV": 8.2, "5 eV": 6.2}, "plasmonic_quality_−ε1/ε2_at_633_nm": 0.17, "colour_CIELAB": {"L*": 77, "a*": -5, "b*": 3, "C*": 6}, "sunlight_absorbed_by_an_opaque_piece_percent": 41, "daylight_through_a_10_nm_film_percent": 30, "width_of_hyperbolic_range_eV": 0.0, "absorption_of_a_small_sphere_in_water_um2_per_um3": {"400 to 700 nm": 24, "700 to 1350 nm": 7.7}, "mean_interband_ε2_from_800_to_2500_nm": 22}, "structure": {"cell": {"a": 5.246, "c": 12.838}, "sites": [["La", "2c", 0, 0, 0.2401], ["La", "2d", "1/3", "2/3", 0.0717], ["La", "2d", "1/3", "2/3", 0.5827], ["Cu", "1a", 0, 0, 0], ["Cu", "1b", 0, 0, 0.5], ["Cu", "2d", "1/3", "2/3", 0.8288], ["Ag", "2d", "1/3", "2/3", 0.3273]], "relaxed_in": "r²SCAN", "starting_structure": "a calculated one from the Alexandria database"}, "ground_state": {"method": "r²SCAN", "program": "dft", "energy_above_hull_meV_per_atom": 48, "magnetic_order": "none"}, "notes_on_the_results": {"notes": ["The free electrons' plasma energy is 4.70 eV (4.8 across c and 4.5 along c). The mean ε₁ first rises through zero at 3.80 eV, but with an ε₂ of 7.1 that is too damped to count as a plasmon. The lowest zero that is sharp, or has little loss, is the plasmon at 10.86 eV.", "Up to 8 eV, the mean ε₂ of the transitions between bands has local peaks of 9.3 at 4.3 eV and 7.6 at 5.6 eV. It is already over 1 at 0.3 eV, the lowest energy that is looked at, so no onset is given. A clear window, in which it stays under 1 just above the plasmon, is looked for only where the plasmon lies under 5 eV.", "The absorption of a small sphere of it in water has no strong, clear peak between 0.5 and 5 eV, but rises to 80 μm² per μm³ by 5 eV. The sphere's plasmon needs ε₁ near −3.5 and a small ε₂.", "From 3.74 eV to 3.81 eV, ε₁ is negative for one polarisation and positive for another. But to count as hyperbolic it has to be larger in size than ε₂ in both, and no such range is 0.05 eV wide. Within that stretch it comes nearest at 3.78 eV, where ε is −0.16 + 7.0i across c and 0.14 + 7.2i along c."]}, "run_times": {"this_property": ["r²SCAN single point with independent-particle optics (12 atoms, 243 k-points, 249 bands, k·p interpolation between the k-points): 4.2 min on 4 vCPUs (Intel Xeon)."]}}